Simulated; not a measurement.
{"formula": "Gd2Hf2O7", "space_group": "Fd-3m", "property": "electric field gradients and quadrupole couplings", "method": {"name": "r²SCAN", "program": "dft", "known_error": "In our tests on 74 crystals, none a known magnet or with a U, 83 quadrupole couplings lay typically 10% from the measured ones, but small ones can be far off, and in four salts with nearly degenerate d orbitals Fe's Mössbauer splittings were mostly 1.6 to 3 times too large."}, "notes": ["The gradients are for atoms at rest. Vzz is the tensor's principal value of largest size. A coupling is the size of eQVzz/h, for the isotope's tabulated quadrupole moment Q (Stone, IAEA, INDC(NDS)-0833, 2021). A site's number counts its element's sites in the structure's order.", "Spin–orbit coupling is left out, which can move the gradients at and beside Gd and Hf. In our tests it moved some heavy elements' by next to nothing, and Bi's in Bi₂Se₃ by over half.", "The gradient at Gd is less sure than the known error says: in our tests on three metals, Gd's was 0.4 to 1.6 times the measured one.", "The gradients are those of the magnetic state, whose order, uneven filling of the orbitals or slight distortion can give a site a gradient or an asymmetry that the structure's symmetry forbids. Where it makes a site's atoms differ, the largest is given. An NQR line leaves out the hyperfine field of that order, which would split it.", "The remaining notes are on the crystal's structure and ground state.", "The gap in r²SCAN is typically 20 to 30% too narrow, by our tests.", "r²SCAN can choose the wrong magnetic order, or give one to a crystal that really has none."], "caution": "Some of these results are doubtful; see the notes after them.", "values": {"sites": {"Gd": {"Vzz_1e21_V_per_m2": -20.1, "asymmetry": 0.0, "isotope": "155Gd", "quadrupole_coupling_size_MHz": 616, "highest_NQR_line_MHz": 308}, "Hf": {"Vzz_1e21_V_per_m2": 35.2, "asymmetry": 0.0, "isotope": "177Hf", "quadrupole_coupling_size_MHz": 2869, "highest_NQR_line_MHz": 615}, "O1": {"Vzz_1e21_V_per_m2": 0.0}, "O2": {"Vzz_1e21_V_per_m2": 2.73, "asymmetry": 0.81, "Vzz_axis": "along ⟨100⟩", "isotope": "17O", "quadrupole_coupling_size_MHz": 1.69, "highest_NQR_line_MHz": 0.461}}}, "structure": {"origin_choice": 2, "cell": {"a": 10.536}, "sites": [["Gd", "16c", 0, 0, 0], ["Hf", "16d", 0.5, 0.5, 0.5], ["O", "8a", 0.125, 0.125, 0.125], ["O", "48f", 0.4139, 0.125, 0.125]], "relaxed_in": "r²SCAN", "starting_structure": "a calculated one from the Materials Project"}, "ground_state": {"method": "r²SCAN", "program": "dft", "energy_above_hull_meV_per_atom": 0, "magnetic_order": "antiferromagnetic"}, "notes_on_the_results": {"notes": ["By Löwdin's projections, O2's p orbital along the axis of Vzz holds 1.65 electrons, and the two across it 1.69 each on average. These counts move charge from anions to cations, so they compare only between sites with like neighbours, and to about 0.03 electron. In our tests an imbalance of under 0.2 electron followed the gradient poorly.", "Where the asymmetry is near 1, Vzz's sign and axis say little."]}, "run_times": {"this_property": ["r²SCAN single point with electric field gradients (22 atoms, 5×5×5 k-mesh, spin-polarised): 26 s on 16 vCPUs (AMD EPYC).", "r²SCAN single point (22 atoms, 5×5×5 k-mesh, spin-polarised): 34 s on 16 vCPUs (AMD EPYC).", "Together these used 16 vCPU-minutes."]}}